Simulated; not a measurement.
{"formula": "Be2(BO3)(OH)", "space_group": "Pbca", "property": "the electronic and static permittivities, Born charges and optical vibrations at Γ", "method": {"name": "the dielectric response, starting from the crystal as relaxed in B3LYP", "program": "our DFT code", "run_in": "B3LYP", "as_run": ["Our DFT code calculated the response to a field and the vibrations at Γ by perturbation theory in B3LYP, for the relaxed crystal. The force constants come from a coarser k-mesh than usual, and are corrected by the change that r²SCAN shows between the two."], "by_quantity": ["birefringence: B3LYP, of the electrons alone, at long wavelengths; in size", "refractive index: B3LYP, of the electrons alone, at long wavelengths"], "in_general": "Perturbation theory gives the electronic permittivity and, except in most magnets, the Born charges. Where it can't take the ground state's functional, another stands in. Harmonic vibrations give the ions' part. Against measurements, r²SCAN's electronic permittivity was typically 5% off (HSE06's 2%), at worst 31% high or 66% low, and the top frequency 3%. Across 120 crystals, r²SCAN's static permittivity was typically 4% off below 20, and 21% above. Our DFT code gives the electrons' response and force constants. A repeat uses VASP. Our own scripts take slopes where runs give only forces or Berry phases, impose symmetry and sum rules, find the modes, and apply Gonze and Lee's formulas."}, "notes": ["Our DFT code calculated the response to a field and the vibrations at Γ by perturbation theory in B3LYP, for the relaxed crystal. The force constants come from a coarser k-mesh than usual, and are corrected by the change that r²SCAN shows between the two."], "values": {"electronic_permittivity": 2.45, "static_permittivity": 4.6, "refractive_index": 1.566, "birefringence": 0.073, "lowest_optical_vibration_at_Γ_in_cm⁻¹": 97, "highest_vibration_at_Γ_without_the_longitudinal_shift_in_cm⁻¹": 3676, "highest_vibration_at_Γ_with_the_longitudinal_shift_in_cm⁻¹": 3676}, "structure": {"cell": {"a": 4.441, "b": 9.916, "c": 12.288}, "sites": [["Be", "8c", 0.2237, 0.2409, 0.0678], ["Be", "8c", 0.2384, 0.0077, 0.1886], ["H", "8c", 0.0448, 0.178, 0.7201], ["B", "8c", 0.2265, 0.1109, 0.3911], ["O", "8c", 0.082, 0.6075, 0.1057], ["O", "8c", 0.1175, 0.69, 0.4633], ["O", "8c", 0.1201, 0.5417, 0.3119], ["O", "8c", 0.2058, 0.1531, 0.6709]], "relaxed_in": "B3LYP", "starting_structure": "a calculated one from the Materials Project"}, "notes_on_the_results": {"notes": ["Electronic permittivity ε∞, with the ions held: 2.57 along a, 2.34 along b and 2.44 along c, with a mean of 2.45. Well below the gap and above the vibrations, the mean gives a refractive index of 1.566, and the birefringence is 0.073.", "Born charges in e, as means over directions, with their range over an element's sites: Be +1.85 to +1.87, H +0.49, B +2.09, O −1.64 to −1.41.", "Static permittivity, with the ions free and the cell held: 4.90 along a, 4.33 along b and 4.61 along c, with a mean of 4.61. Of the 2.16 that the ions add to the mean, 0.47 comes from the vibration at 747 cm⁻¹ (kinetic energy 75% Be and 20% O) and 0.26 from that at 720 cm⁻¹ (62% Be and 33% O). The lowest vibration that adds 0.1 or more is at 698 cm⁻¹ (45% Be, 31% O and 21% B), and adds 0.13. The polar vibrations' mean frequency, weighted by what each adds and taken over inverse squares, is 740 cm⁻¹. That leaves out those under 361 cm⁻¹, which together add only 0.09.", "Optical vibrations at Γ, without the longitudinal shift, run from 97 to 3676 cm⁻¹, and number 189. The lowest one's kinetic energy is 72% O, 15% Be and 12% B, and the highest one's 94% H. With the field that a long polar wave brings, the highest frequency in any direction is 3676 cm⁻¹."]}, "run_times": {"this_calculation": ["Our DFT code, B3LYP DFPT Γ-point phonons with their ground state (64 atoms, 8 k-points): 34 min on 32 vCPUs (AMD EPYC).", "Our DFT code, r²SCAN DFPT Γ-point phonons with their ground state, 2 runs (64 atoms): 1.7 min (8 k-points) and 2.9 min (20 k-points) on 16 vCPUs.", "Our DFT code, B3LYP single point (64 atoms, 6 k-points): 15 s on 16 vCPUs (AMD EPYC).", "Our DFT code, B3LYP DFPT permittivity and Born charges with their ground state (64 atoms, 6 k-points): 6.6 min on 16 vCPUs (AMD EPYC).", "Together these used 21 vCPU-hours."]}}